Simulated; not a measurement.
{"material": "amorphous SiO₂/largely crystalline HfO₂ with an oxide layer of 75% Li and 25% Ba", "family": "dipole layers between amorphous silica and largely crystalline hafnia", "design": {"dopant": "Li", "codopant": "Ba", "share": 25}, "added_cations_1e14_per_cm2": {"Ba": 1.81, "Li": 5.44}, "method": "Learned potentials made this structure. NEP89 quenched the two films, and PET-MAD relaxed them, and then, with every mass set to 25 u, melted the middle of the stack at 5000 K, held it at 3200 K for 4.5 ps, cooled it to 1400 K in 9 ps and then to 100 K, and relaxed it. r²SCAN at 500 eV (PAW, Γ point, dipole correction) then relaxed it for up to 12 steps, towards 0.12 eV/Å. Atoms tagged 0 stayed where the potentials put them, and those tagged 2 moved as one body. The undoped stacks' and crystalline oxides' values were calculated beforehand in the DFT code, with the same PAW files. A threshold shift is the vacuum step of a blank, which is the same stack with a layer of HfO₂, less this stack's.", "check_against_measurements": "This method missed its check: for six elements, differences between mean shifts were 0.32 V off, where 0.25 was allowed and predicting no change gives 0.44. That supports a large change's direction, and not its size. The other quantities are unchecked. No measured shift was compared for Ba. No measured shift was compared for Li.", "limits": "There is no silicon channel, gate metal or fixed charge, and the layer was put at the interface by hand. The potentials have no explicit long-range electrostatics. PET-MAD's energies favour large dipoles more than r²SCAN's do, so it probably exaggerates differences between layers. The slab's free faces can set its gap. The melt's height is fixed by an assumed volume for each oxide, which the added thickness mostly repeats.", "note": "This is one small glass. Its step scatters from glass to glass by 0.6 to 1.2 V, depending on the layer, so only the mean of many is a prediction. A state's shares are as the DFT code divides it among the atoms, and another division would give other shares.", "zero_of_the_shifts": "The blank only adds HfO₂ to HfO₂, which should shift nothing, yet its vacuum step lies 0.26 ± 0.05 V from that of the stack with no layer, for an unknown cause. So the zero of these shifts is unsure by about that much, and those from the blank were mostly more negative than the measured ones.", "threshold_shift_of_all_cells_V": {"mean": -1.077, "standard_error": 0.077, "cells": 126, "mean_from_the_stack_with_no_layer": -0.805}, "r2SCAN": {"vacuum_step_hafnia_less_silica_eV": 0.561, "slab_gap_eV": 3.321, "highest_filled_state_shares": {"Si": 0.0, "O": 0.95, "Hf": 0.05, "Ba": 0.0, "Li": 0.0}, "lowest_empty_state_shares": {"Si": 0.16, "O": 0.65, "Hf": 0.02, "Ba": 0.03, "Li": 0.13}, "threshold_shift_V": -2.167, "largest_force_left_eV_per_angstrom": 0.107, "dopants": {"Ba": {"effective_coordination_number": 5.12, "oxygen_bond_angstrom": 2.721, "share_of_its_oxygens_on_Si": 0.55, "share_of_its_oxygens_on_Hf": 0.64}, "Li": {"effective_coordination_number": 3.14, "oxygen_bond_angstrom": 1.955, "share_of_its_oxygens_on_Si": 0.69, "share_of_its_oxygens_on_Hf": 0.38}}, "Si_O_Si_bridges": 42, "oxygens_on_one_Si": 12, "O_O_bonds": 0}, "structure_from_the_learned_potentials": {"cell_angstrom": [10.5, 10.5, 28.0], "elements": "Si Si O O Si O O Si O Si Si Si O O O O Si Si O O O O Si O O O O O Si O Si O O O O O Si O Si O Si O O O O O O O O O Si O Si Si Si Si O Si O O O O O Si Si O O O O O O Si O Hf O Hf O O O O O O O O O Hf O Hf Hf O O O O O O Hf Hf O Hf Hf O O O O O O Hf Hf O Hf Hf Hf O O Hf O Hf O O Hf O Hf O O Hf Hf O Hf O O O O O O Hf O O O O Hf O Hf O O Ba Ba Li Li Li O O O O Li Li Li O", "tags": "0110000100011010001011010101101001010110101110000001011100011110110101012221211111212112122112121111211222211121222122222222121122211122112211111111111111111", "positions_angstrom": [[4.136, 7.156, 6.299], [7.124, 9.54, 14.053], [7.742, 3.824, 11.265], [8.192, 3.64, 8.618], [0.783, 10.255, 5.951], [3.46, 0.611, 8.984], [5.888, 6.121, 8.518], [2.827, 9.364, 15.85], [10.328, 5.417, 7.896], [1.398, 2.364, 6.445], [1.23, 7.497, 5.871], [7.197, 6.4, 14.289], [7.513, 7.937, 13.83], [1.045, 3.868, 6.021], [3.329, 2.706, 10.426], [9.166, 0.664, 8.817], [3.33, 0.616, 7.376], [4.938, 7.411, 8.915], [7.3, 6.37, 10.75], [4.761, 0.127, 6.837], [5.192, 1.813, 13.59], [9.402, 7.8, 11.678], [5.347, 4.935, 7.496], [3.568, 0.39, 11.807], [4.253, 4.158, 8.405], [2.812, 8.319, 14.576], [7.31, 9.97, 7.052], [1.324, 7.032, 9.913], [8.874, 6.819, 10.604], [4.71, 5.647, 6.18], [8.887, 3.887, 10.071], [0.608, 2.029, 7.826], [0.932, 1.259, 5.316], [0.884, 0.542, 10.265], [3.703, 7.352, 7.858], [5.28, 4.552, 10.899], [5.804, 9.42, 7.121], [5.528, 1.248, 10.864], [2.671, 6.678, 10.747], [8.168, 1.87, 6.671], [0.026, 1.415, 9.274], [9.794, 10.191, 6.548], [8.538, 10.292, 13.93], [6.025, 9.908, 12.853], [2.388, 0.349, 15.374], [0.265, 6.257, 5.427], [1.03, 7.616, 7.5], [5.348, 8.243, 6.053], [2.071, 10.156, 6.97], [5.714, 8.797, 8.624], [7.937, 3.423, 7.044], [10.126, 2.812, 10.161], [8.584, 0.428, 7.295], [3.957, 1.177, 10.398], [4.017, 4.123, 10.015], [1.692, 7.928, 13.409], [6.418, 3.913, 6.867], [10.377, 4.962, 6.334], [2.784, 7.264, 5.443], [4.129, 7.292, 10.321], [1.022, 9.18, 12.713], [9.624, 5.301, 10.448], [6.426, 5.506, 13.068], [0.256, 6.779, 8.665], [5.161, 0.721, 12.452], [8.533, 5.511, 14.557], [2.973, 2.084, 6.747], [9.348, 7.439, 9.141], [0.846, 8.879, 5.1], [2.745, 5.052, 10.477], [8.918, 4.305, 6.089], [6.684, 5.08, 11.524], [3.54, 0.252, 22.836], [10.159, 7.249, 21.372], [6.026, 2.0, 21.072], [8.733, 5.229, 18.717], [6.023, 5.499, 21.079], [9.68, 8.798, 17.053], [7.83, 0.46, 18.066], [5.72, 3.815, 15.575], [7.877, 3.4, 17.772], [9.642, 5.814, 17.038], [0.774, 8.998, 21.08], [9.686, 7.216, 19.199], [0.772, 5.5, 21.085], [0.009, 5.421, 15.241], [2.378, 0.381, 18.966], [2.246, 2.0, 22.464], [6.0, 10.437, 17.439], [8.788, 3.748, 22.841], [8.749, 2.005, 20.876], [0.595, 6.917, 14.05], [9.982, 0.201, 19.281], [3.502, 2.007, 20.88], [0.791, 3.634, 14.867], [10.159, 3.75, 21.369], [2.801, 2.356, 18.742], [1.962, 4.102, 19.101], [1.257, 1.985, 15.996], [9.376, 1.925, 18.296], [6.024, 8.999, 21.077], [4.338, 5.525, 17.236], [9.845, 3.72, 19.291], [3.5, 8.998, 20.883], [3.537, 3.749, 22.838], [8.746, 5.498, 20.884], [2.245, 5.498, 22.469], [3.202, 9.175, 18.824], [2.536, 6.974, 12.323], [8.726, 9.196, 18.735], [2.245, 8.998, 22.467], [0.554, 7.383, 17.576], [8.788, 0.252, 22.831], [8.786, 7.249, 22.842], [7.494, 8.998, 22.465], [1.996, 7.302, 19.003], [10.162, 0.25, 21.364], [6.347, 3.748, 22.89], [3.497, 5.498, 20.882], [7.496, 2.0, 22.461], [3.537, 7.248, 22.837], [4.912, 0.25, 21.366], [6.349, 0.251, 22.89], [1.097, 3.748, 22.896], [3.136, 5.597, 18.861], [7.494, 5.498, 22.467], [4.227, 9.161, 16.794], [5.867, 3.757, 17.511], [1.099, 0.25, 22.89], [1.096, 7.251, 22.9], [6.346, 7.25, 22.893], [4.917, 10.343, 19.156], [5.513, 1.791, 17.177], [1.832, 8.905, 17.038], [4.908, 3.749, 21.365], [8.748, 8.996, 20.882], [4.571, 3.721, 19.161], [1.564, 6.06, 16.416], [0.774, 2.001, 21.077], [4.909, 7.247, 21.366], [4.602, 7.316, 19.162], [5.727, 7.068, 17.44], [6.815, 5.652, 18.232], [3.026, 2.718, 16.696], [3.756, 5.154, 14.831], [7.684, 2.493, 14.599], [0.126, 9.073, 10.958], [9.213, 10.237, 15.799], [1.368, 3.597, 10.626], [9.708, 1.548, 16.237], [6.118, 6.619, 15.476], [0.884, 2.136, 17.915], [6.512, 9.968, 15.49], [1.706, 0.166, 11.938], [9.517, 8.708, 13.237], [4.582, 2.093, 15.493], [6.914, 8.547, 18.032]]}, "structure_after_r2SCAN": {"cell_angstrom": [10.5, 10.5, 28.0], "elements": "Si Si O O Si O O Si O Si Si Si O O O O Si Si O O O O Si O O O O O Si O Si O O O O O Si O Si O Si O O O O O O O O O Si O Si Si Si Si O Si O O O O O Si Si O O O O O O Si O Hf O Hf O O O O O O O O O Hf O Hf Hf O O O O O O Hf Hf O Hf Hf O O O O O O Hf Hf O Hf Hf Hf O O Hf O Hf O O Hf O Hf O O Hf Hf O Hf O O O O O O Hf O O O O Hf O Hf O O Ba Ba Li Li Li O O O O Li Li Li O", "tags": "0110000100011010001011010101101001010110101110000001011100011110110101012221211111212112122112121111211222211121222122222222121122211122112211111111111111111", "positions_angstrom": [[4.136, 7.156, 6.299], [7.038, 9.389, 13.93], [7.755, 3.809, 11.242], [8.192, 3.64, 8.618], [0.783, 10.255, 5.951], [3.46, 0.611, 8.984], [5.888, 6.121, 8.518], [2.664, 9.244, 15.712], [10.328, 5.417, 7.896], [1.398, 2.364, 6.445], [1.23, 7.497, 5.871], [7.092, 6.284, 14.204], [7.465, 7.796, 13.736], [1.045, 3.868, 6.021], [3.321, 2.672, 10.442], [9.166, 0.664, 8.817], [3.33, 0.616, 7.376], [4.938, 7.411, 8.915], [7.266, 6.336, 10.683], [4.761, 0.127, 6.837], [5.184, 1.634, 13.527], [9.278, 7.895, 11.563], [5.347, 4.935, 7.496], [3.531, 0.312, 11.766], [4.253, 4.158, 8.405], [2.676, 8.17, 14.472], [7.31, 9.97, 7.052], [1.323, 6.997, 9.886], [8.821, 6.844, 10.534], [4.71, 5.647, 6.18], [8.896, 3.91, 10.061], [0.608, 2.029, 7.826], [0.932, 1.259, 5.316], [0.876, 0.579, 10.282], [3.703, 7.352, 7.858], [5.291, 4.482, 10.827], [5.804, 9.42, 7.121], [5.509, 1.155, 10.821], [2.658, 6.637, 10.719], [8.168, 1.87, 6.671], [0.02, 1.435, 9.279], [9.794, 10.191, 6.548], [8.433, 10.169, 13.804], [5.955, 9.706, 12.697], [2.205, 0.203, 15.18], [0.265, 6.257, 5.427], [1.03, 7.616, 7.5], [5.348, 8.243, 6.053], [2.071, 10.156, 6.97], [5.714, 8.797, 8.624], [7.937, 3.423, 7.044], [10.134, 2.84, 10.145], [8.584, 0.428, 7.295], [3.935, 1.139, 10.405], [3.999, 4.079, 10.001], [1.561, 7.825, 13.308], [6.418, 3.913, 6.867], [10.377, 4.962, 6.334], [2.784, 7.264, 5.443], [4.114, 7.269, 10.309], [0.956, 9.102, 12.603], [9.608, 5.337, 10.426], [6.306, 5.451, 12.97], [0.256, 6.779, 8.665], [5.142, 0.561, 12.386], [8.407, 5.362, 14.421], [2.973, 2.084, 6.747], [9.324, 7.432, 9.065], [0.846, 8.879, 5.1], [2.738, 5.011, 10.456], [8.918, 4.305, 6.089], [6.67, 5.04, 11.462], [3.354, 0.081, 22.645], [9.974, 7.078, 21.181], [5.84, 1.829, 20.881], [8.59, 5.064, 18.532], [5.837, 5.328, 20.888], [9.511, 8.612, 16.852], [7.701, 0.302, 17.813], [5.583, 3.702, 15.4], [7.731, 3.25, 17.541], [9.549, 5.608, 16.86], [0.588, 8.827, 20.889], [9.514, 7.049, 18.998], [0.586, 5.33, 20.894], [-0.105, 5.283, 15.052], [2.193, 0.213, 18.797], [2.061, 1.83, 22.273], [5.838, 10.301, 17.277], [8.602, 3.578, 22.65], [8.563, 1.834, 20.686], [0.394, 6.843, 13.858], [9.811, 0.037, 19.083], [3.316, 1.836, 20.689], [0.654, 3.502, 14.634], [9.973, 3.579, 21.178], [2.644, 2.189, 18.568], [1.8, 3.937, 18.906], [1.118, 1.86, 15.811], [9.236, 1.763, 18.11], [5.838, 8.828, 20.886], [4.198, 5.372, 17.063], [9.68, 3.548, 19.098], [3.314, 8.827, 20.692], [3.352, 3.578, 22.648], [8.56, 5.328, 20.693], [2.06, 5.328, 22.278], [3.024, 9.023, 18.652], [2.474, 6.867, 12.285], [8.568, 9.031, 18.548], [2.059, 8.827, 22.276], [0.394, 7.223, 17.39], [8.602, 0.081, 22.64], [8.601, 7.079, 22.651], [7.309, 8.827, 22.274], [1.822, 7.122, 18.81], [9.977, 0.079, 21.173], [6.161, 3.577, 22.699], [3.311, 5.328, 20.691], [7.31, 1.83, 22.27], [3.351, 7.078, 22.646], [4.726, 0.079, 21.175], [6.163, 0.081, 22.699], [0.911, 3.577, 22.705], [2.971, 5.424, 18.683], [7.308, 5.327, 22.276], [4.057, 9.056, 16.631], [5.715, 3.622, 17.331], [0.914, 0.08, 22.699], [0.911, 7.081, 22.709], [6.16, 7.079, 22.702], [4.744, 10.206, 18.978], [5.385, 1.656, 16.987], [1.655, 8.774, 16.878], [4.723, 3.578, 21.174], [8.563, 8.825, 20.691], [4.406, 3.553, 18.97], [1.437, 5.946, 16.177], [0.589, 1.83, 20.886], [4.723, 7.076, 21.175], [4.426, 7.155, 18.991], [5.585, 6.911, 17.33], [6.674, 5.491, 18.082], [2.886, 2.569, 16.505], [3.653, 5.091, 14.667], [7.616, 2.396, 14.538], [-0.054, 9.231, 10.971], [9.07, 10.111, 15.68], [1.383, 3.541, 10.745], [9.576, 1.418, 16.036], [5.995, 6.505, 15.357], [0.742, 1.978, 17.721], [6.367, 9.783, 15.336], [1.69, 0.116, 11.983], [9.438, 8.558, 13.236], [4.467, 1.99, 15.329], [6.744, 8.411, 17.898]]}, "run_times": ["melt and quench of 2 cells with the learned potential PET-MAD, 64 runs (157 atoms): 1,957 to 4,808 s each on 4 vCPUs (AMD EPYC, Intel Xeon).", "r²SCAN relaxation, 126 runs (157 atoms): 85 to 944 s each on 16 vCPUs (AMD EPYC, Intel Xeon).", "HSE06 single point, 4 runs (157 atoms): 383 to 562 s each on 16 vCPUs (AMD EPYC)."]}